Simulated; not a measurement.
{"formula": "Hf6Fe5Ir", "space_group": "Cmmm", "property": "altermagnetism and spin splitting", "method": {"name": "r²SCAN", "program": "dft", "known_error": "Its classing of a given order agreed with a second analysis for all 137 antiferromagnets in our tests, so it is as sure as the calculated order and structure."}, "notes": ["The values leave out spin–orbit coupling.", "The remaining notes are on the crystal's structure and ground state.", "r²SCAN puts the magnetic metals Cr, Fe and Co too low in energy beside many of their compounds, so one that has been made can seem unstable, most of all where that element is among its competing phases.", "r²SCAN can give a metal moments that are too large, or that the real one lacks, and can choose the wrong order."], "caution": "The crystal's structure or ground state is in some doubt; see the notes after the results.", "values": {"is_altermagnet": false, "largest_spin_moment_within_a_sphere_μB": 1.32}, "structure": {"cell": {"a": 4.465, "b": 13.388, "c": 6.37}, "sites": [["Hf", "4k", 0, 0, 0.2439], ["Hf", "8n", 0, 0.3308, 0.2472], ["Fe", "2b", 0.5, 0, 0], ["Fe", "4i", 0, 0.166, 0], ["Fe", "4j", 0, 0.1664, 0.5], ["Ir", "2c", 0.5, 0, 0.5]], "relaxed_in": "r²SCAN", "starting_structure": "a calculated one from the Alexandria database"}, "ground_state": {"method": "r²SCAN", "program": "dft", "energy_above_hull_meV_per_atom": 54, "magnetic_order": "antiferromagnetic"}, "notes_on_the_results": {"notes": ["In the calculated order, spins are opposed in half of the Fe1–Fe2 pairs at 3.15 Å and in half of the Fe3–Fe3 pairs at 3.16 Å. An element's sites are numbered as they come in the structure. The real crystal's pattern can be another.", "It isn't an altermagnet, since a translation takes one spin's atoms to the other's, which makes the two spins' bands the same at every k-point. None of the orders that were searched is one.", "The remaining notes are on the crystal's structure and ground state.", "In its magnetic order, a distortion strains the crystal by up to 0.8%, which is averaged out in the structure that is given."]}}